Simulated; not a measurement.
{"formula": "Cr2Se3", "space_group": "P-1", "property": "magnetic ground state among collinear orders", "method": {"name": "r²SCAN", "program": "dft", "known_error": "On metals of V to Ni other than oxides and halides in our tests, it told rightly whether a magnet has a net moment or is an antiferromagnet in 82 of 96, made strong magnets' net moments 14% too large on average, and gave moments to 13 of 22 that have no magnetic order. Its competing phases and elements may have used any of our builds. Put on one zero, their energies agreed within 0.13 meV per atom in nine of ten, but about one magnetic run in fifty ended in another state."}, "notes": ["The moments are spins alone, and a site's is that within a sphere whose radius is about 0.4 of its atom's shortest bond.", "A label such as Cr1 counts that element's sites, in the structure's order.", "The polarisation is averaged over about 0.1 eV.", "r²SCAN can give a metal moments that are too large, or that the real one lacks, and can choose the wrong order.", "r²SCAN's large moments on Cr made several metals' volumes over 5% too large in our tests."], "caution": "Some of these results are doubtful; see the notes after them.", "structure": {"cell": {"a": 6.961, "b": 7.308, "c": 8.612, "alpha": 89.61, "beta": 75.84, "gamma": 73.88}, "sites": [["Cr", "2i", 0.0266, 0.2502, 0.0016], ["Cr", "2i", 0.3201, 0.4072, 0.653], ["Cr", "2i", 0.3309, 0.6699, 0.1698], ["Cr", "2i", 0.3429, 0.9253, 0.657], ["Se", "2i", 0.0433, 0.9773, 0.1884], ["Se", "2i", 0.0568, 0.4941, 0.1931], ["Se", "2i", 0.2823, 0.1764, 0.4686], ["Se", "2i", 0.2913, 0.6818, 0.4713], ["Se", "2i", 0.3761, 0.6515, 0.8595], ["Se", "2i", 0.3955, 0.1527, 0.8521]], "relaxed_in": "r²SCAN", "starting_structure": "a calculated one from the Alexandria database"}, "values": {"magnetic_order": "ferromagnetic", "kind_of_order_is_decided_in_this_method": true, "net_moment_μB_per_formula_unit": 6.0, "magnetisation_T": 0.69, "site_moments_μB": {"Cr1": 2.94, "Cr2": 2.9, "Cr3": 3.04, "Cr4": 2.91, "Se1": -0.14, "Se2": -0.13, "Se3": -0.18, "Se4": -0.15, "Se5": -0.11, "Se6": -0.14}, "spin_polarisation_at_fermi_level_percent": 100, "whole_band_gap_of_the_insulating_spin_eV": 1.25, "list_of_orders": [{"order": "parallel spins", "energy_meV_per_magnetic_atom": 0}, {"order": "spins opposed in all of the Cr2–Cr3 pairs at 3.10 Å, none of the Cr1–Cr3 pairs at 3.11 Å, none at 4.60 Å, all of the Cr3–Cr4 pairs at 4.64 Å and none at 4.68 Å", "energy_meV_per_magnetic_atom": 16.6}, {"order": "spins opposed in none of the Cr2–Cr3 pairs at 3.10 Å, all of the Cr1–Cr3 pairs at 3.11 Å, none at 4.60 Å, none of the Cr3–Cr4 pairs at 4.64 Å and all at 4.68 Å", "energy_meV_per_magnetic_atom": 18.0}]}, "ground_state": {"method": "r²SCAN", "program": "dft", "energy_above_hull_meV_per_atom": 8}, "notes_on_the_results": {"notes": ["By their coarse meshes of k-points, the list's energies can be several meV off.", "The crystal lies 8 meV per atom above another structure of this formula, a measured one (COD 1527062) in space group R-3.", "This is the lowest state found from 43 collinear starts. The list's distances and energies, per Cr, are from rougher runs with fewer k-points, on the structure relaxed from parallel spins. With the two compared states relaxed and with the full k-points, the best other state (spins opposed in none of the Cr2–Cr3 pairs at 3.10 Å, all of Cr1–Cr3 at 3.11 Å, all at 4.60 Å, none of Cr3–Cr4 at 4.64 Å and none at 4.68 Å) lies 9.8 meV per Cr higher. The list leaves out further states, from +18.1 up.", "It is a half-metal, with its gap in the minority spin.", "The ground state's bands, in r²SCAN, touch or overlap only slightly, and that functional can close a real gap."]}}